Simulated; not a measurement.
{"formula": "SrCaPd2Ga2", "space_group": "P-3m1", "property": "optical response and colour of a metal", "method": {"name": "r²SCAN", "program": "dft", "known_error": "In our tests on 21 metals, its reflectance near 633 nm missed the measured one by 4 percentage points in the median, but by 19 to 28 in copper, TiN and AuAl₂, and in an earlier test by 38 in VN."}, "notes": ["The spectrum is that of independent particles, without local fields or spin–orbit coupling. The free electrons' damping isn't calculated, but taken as 0.1 eV. The transitions between bands are smeared by 0.1 eV, and their lifetimes, which would smooth peaks and dips, are left out.", "The lowest plasmon is taken as the first energy at which ε₁ rises through zero with an ε₂ under 2, or under 5 if that zero is sharp. The strongest peak of energy loss can lie far higher. Over 8 eV ε₁ often grazes zero, so the plasmon can be many eV wide, and another zero could have counted. Its energy hasn't been tested against measurement."], "values": {"unscreened_plasma_energy_of_free_electrons_eV": 5.56, "least_unscreened_plasma_energy_over_polarisations_eV": 3.34, "polarisation_of_plasmon_and_onset": "across c", "lowest_plasmon_eV": 11.31, "interband_onset_eV": null, "reflectance_percent": {"450 nm": 62, "550 nm": 65, "633 nm": 65, "650 nm": 67}, "permittivity_at_633_nm": {"ε1": -11, "ε2": 5.9}, "dip_in_reflectance": {"wavelength_nm": 600, "reflectance_percent": 64}, "interband_ε2": {"0.5 eV": 52, "0.75 eV": 23, "1 eV": 14, "1.25 eV": 24, "1.5 eV": 16, "2 eV": 5.1, "3 eV": 5.1, "5 eV": 3.3}, "plasmonic_quality_−ε1/ε2_at_633_nm": 1.9, "colour_CIELAB": {"L*": 84, "a*": -4, "b*": 4, "C*": 6}, "sunlight_absorbed_by_an_opaque_piece_percent": 30, "daylight_through_a_10_nm_film_percent": 46, "width_of_hyperbolic_range_eV": 0.04, "absorption_of_a_small_sphere_in_water_um2_per_um3": {"400 to 700 nm": 37, "700 to 1350 nm": 6.8}, "mean_interband_ε2_from_800_to_2500_nm": 23}, "structure": {"cell": {"a": 4.368, "c": 8.274}, "sites": [["Sr", "1a", 0, 0, 0], ["Ca", "1b", 0, 0, 0.5], ["Pd", "2d", "1/3", "2/3", 0.2736], ["Ga", "2d", "1/3", "2/3", 0.7279]], "relaxed_in": "r²SCAN", "starting_structure": "a calculated one from the Alexandria database"}, "ground_state": {"method": "r²SCAN", "program": "dft", "energy_above_hull_meV_per_atom": 48, "magnetic_order": "none"}, "notes_on_the_results": {"notes": ["A reflectance is a flat surface's at normal incidence, and the colour is that of its mirror reflection in daylight. They and ε are means over polarisations. The film is free-standing, and the sunlight is AM1.5G. The sphere is far smaller than the wavelength, and a value for a range is a mean over photon energy. The dip is the lowest clear local minimum from 390 to 750 nm, and its place is only rough.", "The crystal is so anisotropic that the film is calculated from the whole tensor of ε, and not from its mean. The film's value is the daylight that passes through flat grains which are much wider than the wavelength, averaged over all their orientations, for unpolarised light that falls face on. A single crystal 10 nm thick would pass 40 to 52%, depending on its orientation. A film whose grains are far smaller than its thickness would pass 47%, by Bruggeman's effective medium. We haven't tested either model of the grains against a measured film, and grains of a size between them can give a value outside both.", "The free electrons' plasma energy is 5.56 eV (6.4 across c and 3.3 along c). The plasmon is given for light polarised across c, where the crystal conducts best. That polarisation's ε₁ first rises through zero at 6.71 eV, but with an ε₂ of 2.3 that is too damped to count as a plasmon. With such a loss a zero counts only if its width is under a fifth of its energy, and this one's width is 2.89 eV. The lowest zero that is sharp, or has little loss, is the plasmon at 11.31 eV.", "Up to 8 eV, the mean ε₂ of the transitions between bands has local peaks of 25 at 1.3 eV and 6.5 at 2.6 eV. For light polarised across c, the ε₂ of the transitions between bands is already over 1 at 0.3 eV, the lowest energy that is looked at, so no onset is given. A clear window, in which it stays under 1 just above the plasmon, is looked for only where the plasmon lies under 5 eV.", "At 633 nm, by axis, ε is −17 + 6.8i across c and 0.47 + 4.3i along c. Depending on the polarisation, it reflects 85% across c and 26% along c, a contrast of 58 points by the unrounded values.", "Between 0.5 and 5 eV, a small sphere of it in water absorbs with its most prominent peak at 2.76 eV, where its cross-section for each volume is 104 μm² per μm³ and ε is −3.7 + 2.0i for the polarisation that absorbs most. The sphere's plasmon needs ε₁ near −3.5 and a small ε₂.", "From 5.34 eV to 6.71 eV, ε₁ is negative for one polarisation and positive for another, and that is the widest of several such stretches. But to count as hyperbolic it has to be larger in size than ε₂ in both, and no such range is 0.05 eV wide. Within that stretch it comes nearest at 5.68 eV, where ε is −0.85 + 3.1i across c and 0.69 + 2.1i along c."]}, "run_times": {"this_property": ["r²SCAN single point with independent-particle optics (6 atoms, 576 k-points, 102 bands, k·p interpolation between the k-points): 76 s on 4 vCPUs (AMD EPYC)."]}}